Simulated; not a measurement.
{"formula": "La3MgAlS7", "space_group": "P6_3", "property": "surface energy and band edges", "of": {"face": "(1 0 -1 0)", "termination": "S, with S at 0.56 Å and La at 0.92 Å beneath it as cut"}, "method": {"name": "r²SCAN on a slab, with HSE06 for the band edges that are marked so", "program": "dft", "known_error": "In our tests on ten faces, ionisation energies were on average 0.4 eV off in HSE06 and 0.8 in r²SCAN, and up to 1.1 and 1.7 too low (MgO), and seven faces' affinities 0.3 and 0.4 eV off on average, and up to 0.9 and 1.2; the surface energy is untested."}, "notes": ["The band edges are the crystal's own, and leave out the face's states in the gap.", "The cut breaks 12.8 La–S (2.87 to 3.05 Å) bonds per nm², for the two new faces together.", "The slab is bare and stoichiometric. A learned potential (PET-OMat) chose its cut and starting positions, from which r²SCAN relaxed it, with its middle held. A reconstruction may have been missed.", "The remaining notes are on the crystal's structure and ground state.", "The gap in r²SCAN is typically 20 to 30% too narrow, by our tests."], "values": {"surface_energy_J_per_m2": 0.82, "ionisation_energy_eV": 6.13, "electron_affinity_eV": 3.34, "ionisation_energy_hse06_eV": 6.49, "electron_affinity_hse06_eV": 3.12, "gap_at_face_eV": 2.37, "filled_surface_states_above_valence_top_eV": 0.41, "tensile_surface_stress_averaged_over_directions_N_per_m": 0.9, "outer_atoms_move_out_from_slab_middle_A": {"S": -0.13}}, "structure": {"cell": {"a": 10.251, "c": 6.116}, "sites": [["La", "6c", 0.1396, 0.376, 0], ["Mg", "2a", 0, 0, 0.2909], ["Al", "2b", "1/3", "2/3", 0.4201], ["S", "2b", "1/3", "2/3", 0.7834], ["S", "6c", 0.0886, 0.234, 0.5473], ["S", "6c", 0.1031, 0.5833, 0.2743]], "relaxed_in": "r²SCAN", "starting_structure": "a calculated one from the Materials Project", "slab": {"atoms": 72, "thickness_A": 26.6, "surface_cell": {"a": 6.12, "b": 10.25, "gamma": 90.0}}}, "ground_state": {"method": "r²SCAN", "program": "dft", "energy_above_hull_meV_per_atom": 0, "magnetic_order": "none"}, "notes_on_the_results": {"notes": ["Another cut of this face gives 0.83 J/m²."]}, "run_times": {"this_property": ["The learned potential PET-OMat, first guess at the structure, which DFT may not use (24 atoms): 8 s on 4 vCPUs (Intel Xeon).", "The learned potential PET-OMat, screening and relaxations of candidate slabs, 5 runs (at most 128 atoms): from 66 s (1 face) to 11 min (13 faces) on 16 vCPUs, summing to 18 min.", "r²SCAN relaxation in a fixed cell (48 atoms, 3 k-points, cell with vacuum, 5 steps): 2.5 min on 4 vCPUs (Intel Xeon Platinum 8488C).", "r²SCAN relaxation in a fixed cell, 4 runs (cell with vacuum): from 34 s (48 atoms, 6 k-points, 5 steps) to 61 s (72 atoms, 6 k-points, 6 steps) on 16 vCPUs (AMD EPYC), summing to 3.4 min.", "r²SCAN relaxation in a fixed cell (48 atoms, 6 k-points, cell with vacuum, 5 steps): 5 s on one H100 GPU.", "r²SCAN single point, 8 runs: from 18 s (24 atoms, 16 k-points) to 89 s (48 atoms, 8 k-points, cell with vacuum) on 4 vCPUs, summing to 6.5 min.", "r²SCAN single point, 12 runs: from 21 s (48 atoms, 4 k-points, cell with vacuum) to 12 min (120 atoms, 25 k-points, cell with vacuum) on 16 vCPUs (AMD EPYC), summing to 25 min.", "r²SCAN single point with band energies, 3 runs (72 atoms, 8 k-points, bands at 14 k-points, cell with vacuum): 1.7 to 2.4 min each on 16 vCPUs (AMD EPYC), summing to 6.0 min.", "r²SCAN single point with band energies, 2 runs (24 atoms, bands at 1 k-point): 19 s (16 k-points) and 25 s (36 k-points) on 4 vCPUs (AMD EPYC).", "HSE06 single point with band energies (24 atoms, 36 k-points, bands at 1 k-point): 58 s on 32 vCPUs (AMD EPYC).", "HSE06 single point, 3 runs (48 atoms, cell with vacuum): from 9.0 min (2 k-points) to 17 min (4 k-points) on 16 vCPUs (AMD EPYC), summing to 43 min.", "Together these used 27 vCPU-hours and 5 s of an H100.", "These runs were for 6 cuts of its faces together."]}}